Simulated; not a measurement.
{"formula": "K2CaCu2Br6", "space_group": "C2/m", "property": "effective masses", "method": {"name": "r²SCAN+rVV10 without spin–orbit coupling or phonons, as the bare bands' conductivity masses, averaged over each edge's carriers at 300 K", "program": "The DFT code and BoltzTraP2 26.3.1", "known_error": "In our tests against HSE06 with spin–orbit coupling, r²SCAN's mean masses were 8% off for the electrons of 12 semiconductors and 13% off for the holes of nine, which were mostly too light."}, "notes": ["A carrier's mass is the harmonic mean over directions.", "The distance to the next band is the least at one k-point, among the states within 0.1 eV of the edge.", "Coordinates of k are in the reciprocal axes of the conventional cell.", "The remaining notes are on the crystal's structure and ground state.", "r²SCAN binds monovalent Cu in halides too weakly against divalent Cu and the metal, by 0.3 to 0.5 eV for each Cu atom in our tests against measurement. So it makes the real CuCl, CuBr and CuI unstable, and halides with less Cu too stable.", "r²SCAN+rVV10 puts Cu's and Ag's filled d levels too high, so such a compound's gap is typically 1 to 2 eV too narrow, and can close."], "structure": {"cell": {"a": 13.244, "b": 7.679, "c": 7.692, "beta": 121.38}, "sites": [["K", "4i", 0.2382, 0, 0.7066], ["Ca", "2a", 0, 0, 0], ["Cu", "4i", 0.4533, 0, 0.3038], ["Br", "4i", 0.2458, 0, 0.133], ["Br", "8j", 0.0617, 0.2493, 0.3173]], "relaxed_in": "r²SCAN+rVV10", "starting_structure": "a calculated one from the Alexandria database"}, "values": {"electron_mass_mₑ": 0.45, "electron_masses_by_direction_mₑ": {"along b": 0.35, "along a": 0.48, "normal to the ab plane": 0.56}, "electron_density_of_states_mass_mₑ": 0.44, "effective_density_of_conduction_states_at_300_K_per_cm3": 7.2e+18, "conduction_bottom_at": "Γ", "distance_to_the_next_conduction_band_eV": 1.0, "hole_mass_mₑ": 2.3, "hole_masses_by_direction_mₑ": {"along b": 1.0, "at 13° from a": 3.6, "at 13° from the normal to the ab plane": 16}, "hole_density_of_states_mass_mₑ": 2.9, "effective_density_of_valence_states_at_300_K_per_cm3": 1.3e+20, "valence_top_at": "zone-boundary point k = (0, 0, 0.5)", "distance_to_the_next_valence_band_eV": 0.06}, "ground_state": {"method": "r²SCAN+rVV10", "program": "dft", "energy_above_hull_meV_per_atom": 68, "magnetic_order": "none"}, "run_times": {"this_property": ["r²SCAN+rVV10 single point with band energies, 5 runs (11 atoms, 3×3×3 k-mesh): from 10 s (bands at 55 k-points) to 20 s (bands at 220 k-points) on 16 vCPUs (Intel Xeon), summing to 78 s.", "BoltzTraP2, band interpolation and Boltzmann transport (11 atoms, 6 bands, 414 irreducible k-points): 6 s on 4 vCPUs (AMD EPYC).", "Together these used 21 vCPU-minutes."]}}